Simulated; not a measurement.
{"formula": "K2Pb2O3", "space_group": "I2_13", "property": "relaxed structure and formation energy", "method": {"name": "r²SCAN", "program": "dft", "known_error": "On oxides and halides in our tests, it missed measured formation enthalpies by 0.07 eV per atom and volumes by 1% on average. Its competing phases and elements may have used any of our builds. Put on one zero, their energies agreed within 0.13 meV per atom in nine of ten, but about one magnetic run in fifty ended in another state."}, "notes": ["A learned potential took the relaxation's first steps, and DFT finished it. No distortion of lower symmetry was looked for, except any that an order of spins or orbitals brings, so the crystal may be unstable against one.", "The values with spin–orbit coupling rest on a further run, with no atom moved. All the others leave it out. In our tests on four compounds of Pb, formation energies lay 0.12 eV per atom below measured enthalpies on average without the coupling, and 0.03 below with it.", "The hull is built from a list of measured and predicted phases of these elements, in the same method. Most of those were relaxed by a learned potential and then loosely by DFT, which in a few left the potential's cell as it was.", "Without spin–orbit coupling, which lowers free atoms of Tl, Pb, Bi and Po, the cohesive energy is too high.", "The formation energy is relative to bcc K, fcc Pb and O₂ molecules.", "The gap in r²SCAN is typically 20 to 30% too narrow, by our tests.", "With spin–orbit coupling a gap in r²SCAN is usually too narrow, so it needn't be nearer the real one than the gap without."], "caution": "Some of these results are doubtful; see the notes after them.", "values": {"formation_energy_eV_per_atom": -1.42, "energy_above_hull_meV_per_atom": 0, "cohesive_energy_eV_per_atom": 3.69, "band_gap_eV": 1.99, "gap_is_direct": false, "least_direct_gap_eV": 2.09, "density_g_per_cm3": 5.95, "volume_Å3_per_atom": 21.55, "magnetic_order": "none", "formation_energy_with_spin_orbit_eV_per_atom": -1.364, "band_gap_with_spin_orbit_eV": 1.4, "least_direct_gap_with_spin_orbit_eV": 1.41, "dimensions_of_bonding": 3, "is_polar": false, "nearest_neighbours_Å": {"Pb–O": 2.18, "K–O": 2.83}, "neighbours": {"K": "6 O (3 at 2.83 and 3 at 2.93 Å)", "Pb": "3 O at 2.18 Å [PbO₃ trigonal pyramid]", "O": "2 Pb at 2.18 Å (167° apart) and 4 K (2 at 2.83 and 2 at 2.93 Å)"}, "shortest_distances_of_other_pairs_Å": {"K–Pb": 3.41, "K–K": 3.84}, "lowest_mixture_of_other_formulas": [{"formula": "K2PbO2", "space_group": "P-1", "share_of_atoms": 0.714, "formation_energy_eV_per_atom": -1.412, "structure_is_from": "the Materials Project"}, {"formula": "PbO", "space_group": "P4/nmm", "share_of_atoms": 0.286, "formation_energy_eV_per_atom": -1.248, "structure_is_from": "the Materials Project"}], "energy_above_that_mixture_meV_per_atom": -55}, "measured": ["Measured at an unlisted temperature: a = 8.419 Å (Martens and Hoppe, Zeitschrift für anorganische und allgemeine Chemie 437, 116, 1977; COD 1527769). The relaxed volume is 1.1% larger. In the measured cell, the relaxed fractional coordinates put every atom within 0.03 Å of its measured place.", "Measured: density 5.98 g/cm³ (cubic).", "Measured: volume 21.31 Å³/atom (diffraction)."], "structure": {"cell": {"a": 8.45}, "sites": [["K", "8a", 0.0239, 0.0239, 0.0239], ["Pb", "8a", 0.2567, 0.2567, 0.2567], ["O", "12b", 0.2858, 0, 0.25]], "relaxed_in": "r²SCAN", "before_relaxation": {"source": "a measured one from the Crystallography Open Database", "space_group": "I2_13", "cell": {"a": 8.419}, "sites": [["K", "8a", 0.0232, 0.0232, 0.0232], ["Pb", "8a", 0.2562, 0.2562, 0.2562], ["O", "12b", 0.2887, 0, 0.25]]}}, "notes_on_the_results": {"notes": ["Through its 3 O, Pb shares corners with 3 Pb (Pb–O–Pb 167°). That count leaves out K.", "Learned potentials relaxed some other structures of this formula and put them higher, and DFT didn't calculate them, so one may still be lower. The nearest is in space group R-3m, and is estimated to lie about 50 meV per atom higher.", "The relaxed crystal is itself among the listed phases, one from the Materials Project, and the Materials Project or the COD lists a sample in its space group.", "No moments survive from a start with parallel spins.", "The band gap is indirect, from H to a point near k = (0.56, 0, 0). The least direct gap lies at H. Here k is in the reciprocal axes of the conventional cell."]}, "run_times": {"relaxation_and_ground_state": ["r²SCAN single point, 3 runs (14 atoms): from 7 s (3×3×3 k-mesh) to 12 s (5×5×5 k-mesh) on 4 vCPUs (AMD EPYC), summing to 30 s.", "r²SCAN relaxation (14 atoms, 32 k-points, 4 steps): 15 s on 4 vCPUs (AMD EPYC).", "r²SCAN single point with band energies, 2 runs (14 atoms, 32 k-points): 14 s (bands at 12 k-points) and 16 s (bands at 22 k-points) on 4 vCPUs (AMD EPYC).", "r²SCAN+SOC single point with band energies, 2 runs (14 atoms, 3×3×3 k-mesh): 11 s (with a search for the band edges over many further k-points) and 12 s (bands at 7 k-points) on 16 vCPUs (AMD EPYC).", "Together these used 11 vCPU-minutes."]}}